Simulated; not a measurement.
{"material": "Pd(111) on TiO₂(001) (brookite structure)", "family": "metal films on oxides and halides", "design": {"metal": "Pd(111)", "substrate": "brookite-TiO2(001)"}, "interface": "Pd(111) on TiO₂(001) (brookite structure)", "metal_structure": "fcc", "model": "A clean film on a clean face, at 0 K. It is strained to a common cell with at least six of its atoms to a layer, and never to a smaller one or a multiple of that, even where the two lattices match, so it usually meets the face at many different sites. The work of adhesion is the work to part them, or twice the metal's surface energy if that is less. The contact angle follows from it by the Young–Dupré equation.", "method": "r²SCAN+rVV10 with PAW at 450 eV, in the DFT code. The learned potential PET-MAD searched for the face's reconstruction and the film's placing, and DFT relaxed the lowest that it found, with the ceramic's lower half held and the film's outer layers rigid. There is no dipole correction. Each material's crystal and surface energy, and an insulator's band edges, were calculated once beforehand, and aren't among this design's timed runs.", "check_against_measurements": {"summary": "The work of adhesion was compared with published wetting, mostly read at second hand (Harding 1970, Ogino 1973, Li 1992, Gladkikh 2015, and others). Nearly all is of liquid drops, whose works were divided by 0.78, the median ratio of the liquids' measured tensions to the calculated surface energies. On 46 pairs, changes were 0.73 J/m² off, against 0.84 for predicting none, but changes of substrate alone were no better than predicting none, and Fe, Co and Ni on silica came out about 1 J/m² too low. So the least change is supported only for a change of metal. A single contact angle, fitted to all pairs, does better, at 0.60. Pairs that reacted in the laboratory were left out, though some are allowed here, such as Ti on MgO. The angle was not scored, and the height and the barrier are unchecked. Three pairs that were found later, on Y₂O₃ and BaTiO₃, were missed by 0.4 to 0.6 J/m², and leave those figures nearly as they are. Only 16 of the listed crystals were compared, so the rest are unchecked, as are films of Sb, Bi and compounds.", "properties": {"work of adhesion": {"bar": "missed, with an error in a change of 0.73 J/m² where at most 0.45 was allowed, and 73% of signs right where 80% were needed", "least_change_taken_as_resolved": "0.8 J/m²"}}, "failed": {"a work of adhesion's change between two substrates": "an error in a change of 0.68 J/m², against a bar of 0.45 and 0.60 for predicting no change"}}, "known_limit": "The work to part is the strained film's, while the metal's surface energy is the unstrained one. The contact angle, the cap on the work of adhesion and any interface energy therefore mix the two, and may be biased where the strain changes the film's area by over 5%, as it does in this cell. The size of that bias wasn't calculated.", "warnings": ["There is no Hubbard U, and no spin unless the metal is a magnet, so electrons that pass to the oxide's cations are poorly described."], "work_of_adhesion_J_per_m2": 1.21, "work_to_part_J_per_m2": 1.21, "work_to_part_before_sides_relax_J_per_m2": 1.5, "work_to_part_by_PET_MAD_J_per_m2": 0.83, "given_back_as_sides_relax_J_per_m2": {"film": 0.01, "ceramic": 0.28}, "contact_angle_degrees": 111, "metal_surface_energy_J_per_m2": 1.89, "ceramic_surface_energy_mean_of_both_faces_J_per_m2": 1.31, "first_layer_above_highest_ceramic_atom_angstrom": 2.05, "first_layer_to_nearest_ceramic_atom": {"Pd–O": {"least_angstrom": 2.11, "mean_angstrom": 2.59, "film_atoms": 8, "film_atoms_near_the_least": 4, "near_means_within_angstrom": 0.35}, "Pd–Ti": {"least_angstrom": 2.73, "mean_angstrom": 3.07, "film_atoms": 8, "film_atoms_near_the_least": 4, "near_means_within_angstrom": 0.35}}, "in_the_top_angstrom_of_a_cell_of_the_bare_face": "4 O and 2 Ti", "area_angstrom2": 47.0, "film_principal_strains": [-0.0381, -0.0695], "angle_as_laid_between_film_shortest_in_plane_bond_and_face_shortest_repeat_degrees": 0.0, "k_mesh": [5, 3, 1], "electron_barrier_with_HSE06_edges_eV": 1.17, "ceramic_HSE06_gap_on_its_mesh_eV": 3.87, "barrier_range_over_the_middle_atoms_eV": 0.45, "barrier_definition": "The bulk's HSE06 conduction edge, lined up on the electrostatic potential at the slab's middle atoms, less the slab's r²SCAN+rVV10 Fermi level. The range is the span of those atoms' line-ups. That span is between single sites of a thin, relaxed slab, and isn't the mean's error. In 173 test designs the innermost atoms alone moved the mean by at most about 0.25 eV.", "bulk_HSE06_and_r2SCAN_edges_seconds_on_16_CPUs": 169, "crystals": ["TiO₂ is indexed in Pbca, with a = 5.121 Å, b = 9.170 Å, c = 5.443 Å, as DFT relaxed it. It started from the Crystallography Open Database's entry 9009087, which PET-MAD relaxed first."], "structure_relaxed_by_PET_MAD": {"cell_angstrom": [[5.121, 0.0, 0.0], [0.0, 9.17, 0.0], [0.0, 0.0, 30.063]], "elements": ["O", "O", "O", "O", "Ti", "Ti", "Ti", "Ti", "O", "O", "O", "O", "O", "O", "O", "O", "Ti", "Ti", "Ti", "Ti", "O", "O", "O", "O", "O", "O", "O", "O", "Ti", "Ti", "Ti", "Ti", "O", "O", "O", "O", "O", "O", "O", "O", "Ti", "Ti", "Ti", "Ti", "O", "O", "O", "O", "Pd", "Pd", "Pd", "Pd", "Pd", "Pd", "Pd", "Pd", "Pd", "Pd", "Pd", "Pd", "Pd", "Pd", "Pd", "Pd", "Pd", "Pd", "Pd", "Pd", "Pd", "Pd", "Pd", "Pd", "Pd", "Pd", "Pd", "Pd", "Pd", "Pd", "Pd", "Pd"], "positions_angstrom": [[0.576, 4.658, 5.5], [1.985, 0.072, 5.5], [2.926, 6.68, 5.737], [4.757, 2.095, 5.736], [3.199, 1.218, 6.2], [4.484, 5.803, 6.2], [2.072, 7.882, 6.796], [0.49, 3.297, 6.796], [2.233, 2.518, 7.031], [0.328, 7.103, 7.031], [4.106, 4.498, 7.357], [3.577, 9.082, 7.356], [1.58, 4.518, 8.391], [0.981, 9.103, 8.391], [4.853, 2.433, 8.517], [2.829, 7.018, 8.518], [4.504, 8.009, 8.71], [3.178, 3.425, 8.71], [0.709, 1.182, 9.699], [1.852, 5.767, 9.699], [0.182, 6.699, 9.786], [2.379, 2.114, 9.786], [3.502, 4.675, 9.997], [4.18, 0.09, 9.997], [0.943, 4.679, 11.131], [1.619, 0.094, 11.132], [2.772, 6.713, 11.312], [4.909, 2.129, 11.311], [3.262, 1.178, 11.422], [4.42, 5.763, 11.423], [1.915, 7.998, 12.414], [0.647, 3.414, 12.413], [2.32, 2.44, 12.568], [0.242, 7.026, 12.569], [4.147, 4.486, 12.73], [3.536, 9.071, 12.73], [1.534, 4.469, 13.872], [1.028, 9.053, 13.873], [4.871, 2.45, 14.064], [2.812, 7.035, 14.064], [4.526, 7.916, 14.197], [3.158, 3.332, 14.196], [0.656, 1.21, 15.062], [1.906, 5.792, 15.061], [0.274, 6.701, 15.324], [2.291, 2.112, 15.321], [3.4, 4.647, 15.489], [4.286, 0.064, 15.49], [5.129, 2.205, 17.584], [3.856, 9.082, 17.542], [5.142, 6.789, 17.504], [3.848, 4.497, 17.537], [7.684, 2.204, 17.501], [6.421, 9.076, 17.58], [7.697, 6.789, 17.584], [6.404, 4.491, 17.584], [6.408, 2.982, 19.956], [5.14, 9.866, 19.963], [6.416, 7.567, 19.954], [5.121, 5.28, 19.914], [3.842, 2.992, 19.915], [7.704, 9.864, 19.914], [3.862, 7.577, 19.919], [7.684, 5.281, 19.963], [7.692, 3.777, 22.316], [6.412, 1.484, 22.316], [7.692, 8.362, 22.316], [6.412, 6.069, 22.316], [5.132, 3.777, 22.316], [3.852, 1.484, 22.316], [5.132, 8.362, 22.316], [3.852, 6.069, 22.316], [5.132, 2.248, 24.563], [3.852, 9.126, 24.563], [5.132, 6.833, 24.563], [3.852, 4.541, 24.563], [7.692, 2.248, 24.563], [6.412, 9.126, 24.563], [7.692, 6.833, 24.563], [6.412, 4.541, 24.563]]}, "structure_relaxed_by_DFT": {"cell_angstrom": [[5.121, 0.0, 0.0], [0.0, 9.17, 0.0], [0.0, 0.0, 30.063]], "elements": ["O", "O", "O", "O", "Ti", "Ti", "Ti", "Ti", "O", "O", "O", "O", "O", "O", "O", "O", "Ti", "Ti", "Ti", "Ti", "O", "O", "O", "O", "O", "O", "O", "O", "Ti", "Ti", "Ti", "Ti", "O", "O", "O", "O", "O", "O", "O", "O", "Ti", "Ti", "Ti", "Ti", "O", "O", "O", "O", "Pd", "Pd", "Pd", "Pd", "Pd", "Pd", "Pd", "Pd", "Pd", "Pd", "Pd", "Pd", "Pd", "Pd", "Pd", "Pd", "Pd", "Pd", "Pd", "Pd", "Pd", "Pd", "Pd", "Pd", "Pd", "Pd", "Pd", "Pd", "Pd", "Pd", "Pd", "Pd"], "positions_angstrom": [[0.576, 4.658, 5.5], [1.985, 0.072, 5.5], [2.926, 6.68, 5.737], [4.757, 2.095, 5.736], [3.199, 1.218, 6.2], [4.484, 5.803, 6.2], [2.072, 7.882, 6.796], [0.49, 3.297, 6.796], [2.233, 2.518, 7.031], [0.328, 7.103, 7.031], [4.106, 4.498, 7.357], [3.577, 9.082, 7.356], [1.58, 4.518, 8.391], [0.981, 9.103, 8.391], [4.853, 2.433, 8.517], [2.829, 7.018, 8.518], [4.504, 8.009, 8.71], [3.178, 3.425, 8.71], [0.709, 1.182, 9.699], [1.852, 5.767, 9.699], [0.182, 6.699, 9.786], [2.379, 2.114, 9.786], [3.502, 4.675, 9.997], [4.18, 0.09, 9.997], [0.948, 4.685, 11.118], [1.613, 0.1, 11.118], [2.766, 6.715, 11.307], [4.916, 2.13, 11.307], [3.27, 1.181, 11.425], [4.412, 5.766, 11.425], [1.899, 8.001, 12.408], [0.662, 3.416, 12.408], [2.33, 2.452, 12.532], [0.232, 7.037, 12.532], [4.144, 4.489, 12.723], [3.539, 9.074, 12.723], [1.532, 4.462, 13.858], [1.03, 9.047, 13.857], [4.875, 2.449, 14.041], [2.809, 7.034, 14.042], [4.511, 7.922, 14.185], [3.173, 3.337, 14.185], [0.654, 1.21, 15.046], [1.909, 5.795, 15.046], [0.28, 6.708, 15.284], [2.284, 2.123, 15.284], [3.417, 4.657, 15.462], [4.268, 0.072, 15.462], [5.123, 2.166, 17.523], [3.854, 9.039, 17.518], [5.136, 6.752, 17.49], [3.839, 4.454, 17.517], [7.677, 2.167, 17.49], [6.416, 9.044, 17.525], [7.69, 6.751, 17.524], [6.398, 4.459, 17.525], [6.408, 2.984, 19.908], [5.133, 9.863, 19.912], [6.41, 7.569, 19.908], [5.125, 5.281, 19.872], [3.844, 2.988, 19.862], [7.694, 9.866, 19.872], [3.853, 7.573, 19.862], [7.686, 5.278, 19.912], [7.691, 3.792, 22.262], [6.411, 1.5, 22.262], [7.691, 8.377, 22.262], [6.411, 6.085, 22.262], [5.131, 3.792, 22.262], [3.85, 1.5, 22.262], [5.131, 8.377, 22.262], [3.85, 6.085, 22.262], [5.131, 2.264, 24.508], [3.85, 9.141, 24.508], [5.131, 6.849, 24.508], [3.85, 4.556, 24.508], [7.691, 2.264, 24.508], [6.411, 9.141, 24.508], [7.691, 6.849, 24.508], [6.411, 4.556, 24.508]]}, "run_times": ["search of a film's placings with PET-MAD (80 atoms): 55 s on 16 vCPUs (AMD EPYC).", "r²SCAN+rVV10 relaxation of a slab, 5 runs (32 to 80 atoms): 41 to 376 s each on 16 vCPUs (AMD EPYC, Intel Xeon).", "r²SCAN+rVV10 levels of a slab (80 atoms): 100 s on 16 vCPUs (AMD EPYC)."]}